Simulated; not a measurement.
{"material": "amorphous Ta₀.₇Sc₀.₃O₂.₂ on 4H-SiC", "family": "amorphous insulators on GaN and silicon carbide", "design": {"channel": "4H-SiC", "host": "Ta", "guest": "Sc", "share": 0.3, "nitrogen": 0}, "what": "one cell of amorphous Ta₀.₇Sc₀.₃O₂.₂", "formula": "Sc9Ta21O66", "method": "Quenched from the melt with the learned potential PET-MAD, which also gave the vibrations, and relaxed with its cell in r²SCAN (our DFT code). The gap with vibrations is from one snapshot, so its difference from the gap at rest is noisy. A gap is at Γ. It passes over one filled level for every 20 anions, and up to as many empty ones that are spread over fewer than ten atoms. The optical permittivity is from r²SCAN in VASP.", "check_against_measurements": {"summary": "Barriers for holes were compared with 18 photoemission values from three groups, mostly of simple oxides on GaN. A change of insulator within one group's values was 0.63 eV off, against 1.03 eV for predicting no change, but among the metal oxides alone it was hardly better than predicting no change. Barriers for electrons failed the same check (1.6 eV off, no better than no change), and oxynitrides, the interface's own dipole and the other properties are unchecked.", "properties": {"barrier for holes": {"bar": "missed, with an error in a change of 0.63 eV, where 0.5 was allowed and predicting no change gives 1.03", "least_change_taken_as_resolved": "0.65 eV"}}, "failed": {"barrier for electrons": "an error in a change of 1.63 eV, against a bar of 0.50 and 1.60 for predicting no change"}}, "known_limit": "Against 12 measured cases on GaN and SiC, ten of this method's conduction edges were within about 0.8 eV, as often high as low. MgO's was about 3 eV too low, and that of an oxide of Al and Ti 1.5 eV too high. So a change in the barrier for electrons between insulators was no better than predicting none.", "caveats": ["By our own rule, a cell is partly crystallised if its cations' strongest Bragg peak is over half a perfect crystal's. Glassy ones have 0.15 to 0.4 of it, and some lie between.", "The hybrid's gaps of these glasses can miss those of real films by about 2 eV either way. Silica's is 9.9 eV against a measured 8.9 (Afanas'ev and Stesmans, 2000), and MgO's barriers on GaN are 2.3 eV for holes and 0.1 for electrons, against a measured 1.2 and 2.8 (Supardan and colleagues, 2019)."], "quench_ps": 14.1, "partly_crystallised": false, "density_g_cm3": 6.207, "optical_permittivity_zz": 3.902, "gap_ev": {"r2scan": 3.966, "hse06": 5.028, "dielectric_dependent_pbe0": 5.855, "dielectric_dependent_pbe0_with_vibrations": 5.72}, "cations": {"Sc": {"anions_around": 6.111, "median_bond_angstrom": 2.151}, "Ta": {"anions_around": 5.571, "median_bond_angstrom": 1.955}}, "largest_force_left_ev_angstrom": 0.041, "structure_from_learned_potential": {"lattice_angstrom": [[11.28, 0.0, 0.0], [0.0, 11.28, 0.0], [0.0, 0.0, 11.28]], "sites_fractional": [["Sc", 0.1245, 0.4866, 0.9681], ["O", 0.1293, 0.8764, 0.3252], ["O", 0.8203, 0.3586, 0.8254], ["O", 0.9258, 0.354, 0.2555], ["Ta", 0.9145, 0.1938, 0.239], ["Ta", 0.487, 0.3314, 0.8256], ["Ta", 0.3924, 0.3717, 0.1306], ["Ta", 0.8335, 0.6937, 0.6128], ["O", 0.7652, 0.7312, 0.4712], ["O", 0.8184, 0.3377, 0.5924], ["O", 0.4487, 0.9913, 0.9556], ["Ta", 0.3411, 0.0401, 0.5343], ["O", 0.3777, 0.2, 0.811], ["O", 0.8324, 0.1829, 0.0944], ["O", 0.9673, 0.4761, 0.0698], ["Ta", 0.0929, 0.6376, 0.5363], ["Ta", 0.318, 0.7173, 0.904], ["O", 0.4753, 0.1353, 0.5221], ["Sc", 0.6634, 0.4065, 0.5958], ["O", 0.5882, 0.247, 0.6924], ["O", 0.5699, 0.46, 0.7545], ["O", 0.7344, 0.5619, 0.6545], ["O", 0.1324, 0.5801, 0.1515], ["O", 0.6162, 0.0744, 0.0815], ["O", 0.6839, 0.0551, 0.537], ["Sc", 0.4966, 0.4425, 0.3727], ["O", 0.2386, 0.0761, 0.6604], ["O", 0.2576, 0.0003, 0.1645], ["Ta", 0.1384, 0.0261, 0.272], ["Sc", 0.6293, 0.6456, 0.7908], ["Sc", 0.2186, 0.2588, 0.7227], ["O", 0.2283, 0.38, 0.099], ["O", 0.1583, 0.316, 0.8997], ["O", 0.0731, 0.6313, 0.3727], ["Sc", 0.1648, 0.7497, 0.1877], ["Sc", 0.441, 0.0314, 0.138], ["O", 0.4547, 0.9896, 0.6833], ["Ta", 0.1974, 0.2036, 0.0198], ["O", 0.3575, 0.1963, 0.0865], ["O", 0.7393, 0.3935, 0.0585], ["Ta", 0.6116, 0.932, 0.9552], ["O", 0.9496, 0.5443, 0.5908], ["O", 0.521, 0.0718, 0.3004], ["O", 0.0813, 0.172, 0.1353], ["O", 0.4181, 0.5352, 0.5097], ["O", 0.9898, 0.7844, 0.127], ["Ta", 0.49, 0.7027, 0.1672], ["O", 0.2925, 0.8428, 0.8034], ["O", 0.255, 0.0942, 0.3908], ["O", 0.1911, 0.0781, 0.9187], ["O", 0.3684, 0.8915, 0.4789], ["O", 0.6576, 0.5154, 0.4127], ["Ta", 0.6673, 0.2381, 0.0724], ["O", 0.9974, 0.7599, 0.5968], ["Ta", 0.6188, 0.1462, 0.4038], ["Ta", 0.5919, 0.082, 0.6745], ["O", 0.6456, 0.6337, 0.1686], ["O", 0.3492, 0.3217, 0.3121], ["O", 0.3373, 0.7288, 0.2553], ["O", 0.866, 0.584, 0.2793], ["O", 0.4366, 0.6561, 0.0161], ["O", 0.6039, 0.2504, 0.9224], ["O", 0.2457, 0.2874, 0.5418], ["O", 0.4273, 0.6487, 0.7507], ["O", 0.3467, 0.4003, 0.727], ["Ta", 0.8677, 0.8823, 0.1556], ["O", 0.77, 0.1625, 0.3244], ["Ta", 0.3309, 0.5522, 0.6555], ["Sc", 0.3267, 0.0113, 0.8225], ["Ta", 0.7137, 0.6494, 0.3253], ["O", 0.5436, 0.7126, 0.3483], ["Ta", 0.84, 0.471, 0.95], ["O", 0.0598, 0.1755, 0.3535], ["O", 0.1648, 0.5113, 0.6309], ["O", 0.9864, 0.4995, 0.8428], ["Ta", 0.0114, 0.5083, 0.2451], ["O", 0.1167, 0.4133, 0.3511], ["O", 0.772, 0.8143, 0.2641], ["Ta", 0.9316, 0.4004, 0.6978], ["O", 0.7505, 0.7751, 0.7232], ["O", 0.5258, 0.8597, 0.1243], ["O", 0.7493, 0.599, 0.9126], ["O", 0.5907, 0.3059, 0.4429], ["O", 0.5764, 0.7924, 0.8852], ["O", 0.4409, 0.5111, 0.2149], ["Sc", 0.3851, 0.7275, 0.4256], ["O", 0.4372, 0.4056, 0.9725], ["O", 0.255, 0.6928, 0.5539], ["Ta", 0.2048, 0.2798, 0.3891], ["O", 0.9561, 0.0117, 0.2297], ["O", 0.2277, 0.7748, 0.0274], ["O", 0.5524, 0.2973, 0.1795], ["O", 0.6592, 0.0231, 0.815], ["O", 0.7719, 0.9028, 0.0208], ["O", 0.2267, 0.5871, 0.8574], ["O", 0.0448, 0.2881, 0.6875]]}, "structure_after_r2scan": {"lattice_angstrom": [[11.029, -0.036, 0.103], [-0.036, 11.602, -0.088], [0.103, -0.088, 10.999]], "sites_fractional": [["Sc", 0.138, 0.4935, 0.9792], ["O", 0.1203, 0.8722, 0.3296], ["O", 0.821, 0.3976, 0.7876], ["O", 0.9171, 0.3475, 0.2519], ["Ta", 0.9132, 0.1915, 0.2329], ["Ta", 0.5004, 0.3346, 0.8159], ["Ta", 0.4035, 0.3626, 0.1431], ["Ta", 0.8205, 0.7231, 0.6276], ["O", 0.7484, 0.7527, 0.481], ["O", 0.8675, 0.3871, 0.5586], ["O", 0.4373, 0.9902, 0.9543], ["Ta", 0.3405, 0.0298, 0.5258], ["O", 0.4193, 0.1791, 0.77], ["O", 0.8358, 0.1734, 0.0799], ["O", 0.9663, 0.4735, 0.0742], ["Ta", 0.0808, 0.6572, 0.5489], ["Ta", 0.3474, 0.7193, 0.8969], ["O", 0.4615, 0.1479, 0.5228], ["Sc", 0.6994, 0.4207, 0.6023], ["O", 0.6108, 0.269, 0.6788], ["O", 0.5838, 0.4662, 0.7776], ["O", 0.7143, 0.5929, 0.6532], ["O", 0.1315, 0.5769, 0.1591], ["O", 0.6126, 0.064, 0.0689], ["O", 0.6717, 0.0752, 0.5407], ["Sc", 0.4979, 0.4457, 0.3905], ["O", 0.2295, 0.0615, 0.6504], ["O", 0.2437, 0.9866, 0.1528], ["Ta", 0.1302, 0.0158, 0.2722], ["Sc", 0.6237, 0.6466, 0.8079], ["Sc", 0.2171, 0.2379, 0.7328], ["O", 0.2334, 0.3756, 0.1112], ["O", 0.1775, 0.3314, 0.9013], ["O", 0.0751, 0.6245, 0.3854], ["Sc", 0.1643, 0.7441, 0.1902], ["Sc", 0.4328, 0.0226, 0.1406], ["O", 0.4507, 0.9798, 0.663], ["Ta", 0.2018, 0.2167, 0.0212], ["O", 0.3539, 0.1892, 0.0974], ["O", 0.7414, 0.3781, 0.0343], ["Ta", 0.6041, 0.9298, 0.9437], ["O", 0.94, 0.5914, 0.6341], ["O", 0.5124, 0.0705, 0.3012], ["O", 0.076, 0.1758, 0.1253], ["O", 0.3969, 0.5331, 0.5148], ["O", 0.9954, 0.7833, 0.1089], ["Ta", 0.4877, 0.696, 0.1689], ["O", 0.2859, 0.8373, 0.8067], ["O", 0.2528, 0.093, 0.3813], ["O", 0.2052, 0.1143, 0.8877], ["O", 0.3534, 0.8841, 0.4617], ["O", 0.6591, 0.5237, 0.4276], ["Ta", 0.6712, 0.2243, 0.0597], ["O", 0.9862, 0.7886, 0.5827], ["Ta", 0.611, 0.1552, 0.403], ["Ta", 0.569, 0.105, 0.6809], ["O", 0.6503, 0.6393, 0.1757], ["O", 0.3552, 0.318, 0.3217], ["O", 0.3316, 0.7098, 0.2646], ["O", 0.866, 0.5796, 0.2958], ["O", 0.4591, 0.6342, 0.0124], ["O", 0.6109, 0.2349, 0.9058], ["O", 0.2309, 0.279, 0.547], ["O", 0.4353, 0.6388, 0.741], ["O", 0.3508, 0.3913, 0.7276], ["Ta", 0.8688, 0.8757, 0.1429], ["O", 0.7668, 0.1562, 0.3183], ["Ta", 0.3129, 0.5431, 0.6722], ["Sc", 0.3252, 0.0005, 0.8106], ["Ta", 0.7116, 0.6565, 0.3385], ["O", 0.5382, 0.7082, 0.3578], ["Ta", 0.8431, 0.4753, 0.944], ["O", 0.0519, 0.1685, 0.3504], ["O", 0.1384, 0.5045, 0.6309], ["O", 0.005, 0.4983, 0.8532], ["Ta", 0.0071, 0.4992, 0.2528], ["O", 0.1124, 0.4028, 0.3537], ["O", 0.7849, 0.8074, 0.2631], ["Ta", 0.971, 0.4189, 0.6892], ["O", 0.7437, 0.7909, 0.7567], ["O", 0.5125, 0.8507, 0.1252], ["O", 0.7569, 0.6057, 0.9266], ["O", 0.6005, 0.3132, 0.4426], ["O", 0.5288, 0.7953, 0.8786], ["O", 0.4523, 0.5011, 0.2209], ["Sc", 0.3767, 0.7175, 0.4391], ["O", 0.4408, 0.3829, 0.9751], ["O", 0.2461, 0.6915, 0.584], ["Ta", 0.2016, 0.2712, 0.3898], ["O", 0.9534, 0.0077, 0.2154], ["O", 0.2539, 0.7532, 0.0341], ["O", 0.5616, 0.2837, 0.1792], ["O", 0.6457, 0.0204, 0.8062], ["O", 0.7602, 0.8887, 0.0118], ["O", 0.2443, 0.5864, 0.8492], ["O", 0.0475, 0.2811, 0.7037]]}, "run_times": ["r²SCAN and HSE06 on the channel's crystal in our DFT code (8 atoms): 8 s on 16 vCPUs (Intel Xeon).", "melt, quench and vibrations of the glass with PET-MAD, 6 runs (96 atoms): 1,505 to 1,688 s each on 4 vCPUs (AMD EPYC).", "r²SCAN relaxation of the glass in our DFT code, 6 runs (96 atoms): 323 to 549 s each on 16 vCPUs (Intel Xeon).", "levels of the glass in our DFT code, once with HSE06 and twice with dielectric-dependent PBE0, 6 runs (96 atoms): 288 to 812 s each on 16 vCPUs (Intel Xeon).", "melt and quench of the insulator on the channel with PET-MAD, 10 runs (276 atoms): 730 to 1,356 s each on 16 vCPUs (AMD EPYC, Intel Xeon).", "r²SCAN relaxation of the stack in our DFT code, 10 runs (372 atoms): 285 to 826 s each on 16 vCPUs (AMD EPYC, Intel Xeon)."]}